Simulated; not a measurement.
{"formula": "Sc4GeTe4", "space_group": "C2/m", "property": "relaxed structure and formation energy", "method": {"name": "r²SCAN+rVV10", "program": "dft", "known_error": "On compounds with a large volume per atom in our tests, it missed measured formation enthalpies by 0.06 eV per atom and volumes by 1.7% on average. Its competing phases and elements may have used any of our builds. Put on one zero, their energies agreed within 0.13 meV per atom in nine of ten, but about one magnetic run in fifty ended in another state."}, "notes": ["A learned potential took the relaxation's first steps, and DFT finished it. No distortion of lower symmetry was looked for, except any that an order of spins or orbitals brings, so the crystal may be unstable against one.", "The values with spin–orbit coupling rest on a further run, with no atom moved. All the others leave it out.", "The hull is built from a list of measured and predicted phases of these elements, in the same method. Most of those were relaxed by a learned potential and then loosely by DFT, which in a few left the potential's cell as it was.", "In our tests the cohesive energies of 22 transition metals missed by 0.4 eV per atom on average, and a compound carries its elements' errors in proportion.", "The states at the Fermi level are averaged over about 0.1 eV.", "A label such as Sc1 counts that element's sites, in the structure's order.", "The formation energy is relative to hcp Sc (ferromagnetic in r²SCAN+rVV10, unlike the real metal; the moments lower that metal by about 40 meV per Sc atom), diamond Ge and trigonal Te.", "Our list of phases has no other structure of this formula, so none was compared."], "values": {"formation_energy_eV_per_atom": -1.341, "energy_above_hull_meV_per_atom": 3, "cohesive_energy_eV_per_atom": 4.78, "band_gap_eV": 0.0, "states_at_fermi_level_per_eV_per_atom": 0.09, "unenhanced_sommerfeld_coefficient_mJ_per_K2_per_mol_of_atoms": 0.21, "density_g_per_cm3": 5.3, "volume_Å3_per_atom": 26.53, "magnetic_order": "none", "formation_energy_with_spin_orbit_eV_per_atom": -1.335, "band_gap_with_spin_orbit_eV": 0.0, "states_at_fermi_level_with_spin_orbit_per_eV_per_atom": 0.12, "dimensions_of_bonding": 3, "is_polar": false, "nearest_neighbours_Å": {"Sc–Ge": 2.75, "Sc–Te": 2.88}, "neighbours": {"Sc1": "1 Ge at 2.75 Å and 5 Te (2 at 2.88 and 3 at 2.95 Å)", "Sc2": "2 Ge at 2.75 Å and 4 Te (1 at 2.88, 1 at 2.93 and 2 at 2.99 Å)", "Ge": "6 Sc at 2.75 Å [octahedron, angles 85 to 95°]", "Te1": "5 Sc (1 at 2.93, 2 at 2.95 and 2 at 2.99 Å)", "Te2": "4 Sc (3 at 2.88 and 1 at 2.95 Å)"}, "shortest_distances_of_other_pairs_Å": {"Sc–Sc": 3.72}, "lowest_mixture_of_other_formulas": [{"formula": "Sc2Te3", "space_group": "Fddd", "share_of_atoms": 0.556, "formation_energy_eV_per_atom": -1.442, "structure_is_from": "the Materials Project"}, {"formula": "Sc2GeTe", "space_group": "P6_3/mmc", "share_of_atoms": 0.444, "formation_energy_eV_per_atom": -1.221, "structure_is_by_analogy": true}], "energy_above_that_mixture_meV_per_atom": 3}, "structure": {"cell": {"a": 13.596, "b": 4.059, "c": 10.013, "beta": 120.19}, "sites": [["Sc", "4i", 0.1911, 0, 0.2891], ["Sc", "4i", 0.4105, 0, 0.0923], ["Ge", "2a", 0, 0, 0], ["Te", "4i", 0.1949, 0, 0.799], ["Te", "4i", 0.3987, 0, 0.5968]], "relaxed_in": "r²SCAN+rVV10", "before_relaxation": {"source": "a calculated one from the Alexandria database", "space_group": "C2/m", "cell": {"a": 13.678, "b": 4.072, "c": 10.081, "beta": 120.35}, "sites": [["Sc", "4i", 0.1914, 0, 0.2892], ["Sc", "4i", 0.4099, 0, 0.0916], ["Ge", "2a", 0, 0, 0], ["Te", "4i", 0.1939, 0, 0.7981], ["Te", "4i", 0.3986, 0, 0.5973]]}}, "notes_on_the_results": {"notes": ["Through its 5 Te, Sc1 shares edges with 5 Sc, and corners with 7 Sc (Sc–Te–Sc 84 to 177°). Through its 4 Te, Sc2 shares edges with 3 Sc, and corners with 9 Sc (Sc–Te–Sc 84 to 177°). That count leaves out Ge.", "The relaxed crystal is itself among the listed phases, one from Alexandria.", "No lower state came from starting with parallel spins.", "It has no gap, as the valence and conduction bands overlap, by at least 0.41 eV.", "With spin–orbit coupling it has no gap, as the valence and conduction bands overlap by at least 0.61 eV. Without it there is none, as they overlap by at least 0.41 eV. The two overlaps come from different k-points, so a change in them needn't all be the coupling's."]}, "run_times": {"relaxation_and_ground_state": ["The learned potential PET-MAD, first guess at the structure, which DFT may not use (9 atoms): 12 s on 4 vCPUs (AMD EPYC).", "r²SCAN+rVV10 single point, 5 runs (9 atoms): from 13 s (144 k-points, spin-polarised, light settings) to 36 s (400 k-points) on 4 vCPUs (Intel Xeon), summing to 93 s.", "r²SCAN+rVV10 relaxation (9 atoms, 180 k-points, 5 steps): 30 s on 4 vCPUs (AMD EPYC 9R45).", "r²SCAN+rVV10 single point with band energies, 2 runs (9 atoms, 200 k-points): 16 s (bands at 12 k-points) and 32 s (bands at 239 k-points) on 4 vCPUs.", "r²SCAN+rVV10 single point with density of states (9 atoms, 108 k-points, 864-point k-mesh for the density of states): 28 s on 4 vCPUs (Intel Xeon 6975P-C).", "r²SCAN+rVV10+SOC single point with density of states (9 atoms, 108 k-points, 864-point k-mesh for the density of states): 31 s on 16 vCPUs (AMD EPYC).", "r²SCAN+rVV10+SOC single point with band energies (9 atoms, 108 k-points, bands at 11 k-points): 10 s on 16 vCPUs (AMD EPYC).", "Together these used 25 vCPU-minutes."]}}